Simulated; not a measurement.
{"formula": "BaAl2(P2O7)2", "space_group": "P-1", "property": "point defect", "of": {"defect": "interstitial O"}, "method": {"name": "DD-RSH-CAM supercell at one k-point, with the atoms held where r²SCAN left them after a search in PBEsol, and corrected for its size", "program": "VASP 6.6.1, with our DFT code for the band gap and the permittivities, and pydefect 0.10.1 for the correction"}, "notes": ["Charges from +2 to −2 were calculated, in a supercell of 84 atoms whose images lie 9.6 Å apart. There, at one mean-value k-point, away from Γ, VASP relaxed 16 defect structures with PBEsol, and then, with r²SCAN, the best at each charge that the defect held. A relaxation stops, often at its first step in the second functional, once it is predicted to gain under 4 meV more in the first or 8 meV in the second, and that gain is counted. One that runs out of steps may have up to 50 meV left. The size correction (after Kumagai and Oba) uses a static permittivity of 5.5 to 7.7 by axis.", "Each charge's spin was chosen at a k-point that splits degenerate levels, and in PBEsol unless another came close there, so a higher one may be the true one. Only its likeliest places were calculated, so a lower one may have been missed. Only the nearest neighbours are listed, so longer bonds may be left out.", "In our tests on nine oxides of Zn, Cd or main-group metals, DD-RSH-CAM's gap was always wider than the measured one, by 0.7 eV on average. So this gap may be too wide, and levels may lie nearer one edge or both than is given.", "The remaining notes are on the crystal's structure and ground state.", "The gap in r²SCAN is typically 20 to 30% too narrow, by our tests."], "caution": "Some of these results are doubtful; see the notes after them.", "values": {"host_band_gap_eV": 10.28, "stable_charges": null, "transition_levels": [{"charges": "+1/0", "above_valence_band_eV": null, "below_conduction_band_eV": null}, {"charges": "0/-1", "above_valence_band_eV": null, "below_conduction_band_eV": null}, {"charges": "-1/-2", "above_valence_band_eV": 4.77, "below_conduction_band_eV": 5.51}]}, "structure": {"cell": {"a": 6.041, "b": 6.088, "c": 7.778, "alpha": 96.59, "beta": 102.3, "gamma": 104.67}, "sites": [["Ba", "1a", 0, 0, 0], ["Al", "2i", 0.3775, 0.6907, 0.2293], ["P", "2i", 0.1808, 0.4648, 0.8073], ["P", "2i", 0.4881, 0.2444, 0.3372], ["O", "2i", 0.0747, 0.6762, 0.2627], ["O", "2i", 0.2259, 0.6382, 0.9772], ["O", "2i", 0.2464, 0.6144, 0.6593], ["O", "2i", 0.3238, 0.3692, 0.2371], ["O", "2i", 0.3328, 0.3001, 0.8288], ["O", "2i", 0.4293, 0.0077, 0.2225], ["O", "2i", 0.4789, 0.2409, 0.5271]], "relaxed_in": "r²SCAN", "starting_structure": "a guess, made by putting other elements into another crystal's structure, and relaxing or resizing it with learned potentials"}, "ground_state": {"method": "r²SCAN", "program": "our DFT code", "energy_above_hull_meV_per_atom": 0, "magnetic_order": "none"}, "notes_on_the_results": {"notes": ["VASP then ran DD-RSH-CAM on five of the defect's structures and on the perfect cell, with the atoms held. Those are the states that were stable in r²SCAN or might become so, and the hybrid hasn't tested any other charge. The valence-band top is the perfect cell's highest level, moved by r²SCAN's step from its k-point to the true top, and the gap of 10.3 eV is DD-RSH-CAM's by our DFT code. DD-RSH-CAM's share of exact exchange falls from 100% at short range to 40% at long range, which is the inverse of the crystal's electronic permittivity, and is half way between at 0.3 Å.", "The study in r²SCAN has these doubts. The closed shell at a charge of 0 came out unstable beside a stable open one, from whose structure it wasn't started. So a lower form or spin of it may have been missed, and its energy and levels aren't settled. By this method a hole also traps itself in the perfect crystal, by 0.91 eV, so no more than the rest of its depth binds it to the defect. The hybrid ran only on its structures, so a level beside a charge of 0 isn't settled here either.", "As the Fermi level rises through the gap, the defect's charge seems to go from +1 to 0, then −1, then −2. (+1/0) isn't settled, and came out 4.01 eV above the valence-band top and 6.27 eV below the conduction-band bottom. (0/−1) isn't settled, and came out 4.61 eV above the valence-band top and 5.67 eV below the conduction-band bottom. (−1/−2) lies 4.77 eV above the valence-band top and 5.51 eV below the conduction-band bottom.", "Counting from the valence-band top, the study from r²SCAN's energies, in HSE06's gap of 7.5 eV, has (+1/−1) unsettled at 1.77 eV; (−1/−2) at 3.83 eV. That puts (−1/−2) 3.64 eV below HSE06's conduction-band bottom. That study's energy at a charge of −1 isn't plain r²SCAN's, whose self-interaction tends to spread a carrier. The trapped hole's energy is taken from its orbital, as calculated in the same structure without that carrier. Not all of that study's levels are settled.", "At a charge of −2, it has 1 P at 1.50 Å, and one P atom has moved 0.9 Å towards it. At a charge of −1, with one unpaired electron and 77% of the atoms' spin on one O, it has 1 P at 1.58 Å, and one P atom has moved 0.8 Å towards it. At a charge of 0, it has 1 O at 1.45 Å and 1 P at 1.56 Å, and one O atom has moved 0.9 Å away from it. At a charge of +1, with one unpaired electron and 87% of the atoms' spin on one O, it has 1 O at 1.35 Å.", "At a charge of 0, DD-RSH-CAM leaves a force of 2.1 eV/Å, net of any in the perfect cell, on an atom, so that state might gain up to some tenths of an eV by relaxing. With self-interaction taken out, the study in r²SCAN traps a hole 3.83 eV from the valence-band top, at a charge of −1. Methods can differ by half an eV or more on such a carrier, even on one structure."], "on_the_method": {"known_error": "This sort of defect wasn't checked systematically, but donors' levels deeper than 0.1 eV were 0.4 eV from measured ones on average, and anion vacancies' 0.2 eV."}}, "run_times": {"this_property": ["Our DFT code, r²SCAN DFPT permittivity and Born charges with their ground state (21 atoms, 45 k-points, further k-points of its own for the field's response): 25 s on 16 vCPUs (Intel Xeon).", "Our DFT code, RPA@r²SCAN dielectric matrix at one q-point with its ground state (21 atoms, 4 k-points, 1,110 empty bands, 150 eV screening cutoff): 33 s on 16 vCPUs (AMD EPYC).", "Our DFT code, DD-RSH-CAM single point (21 atoms, 18 k-points): 76 s on 16 vCPUs (Intel Xeon).", "Our DFT code, DD-RSH-CAM's screened stand-in single point with band energies (21 atoms, 18 k-points, bands at 2 k-points): 77 s on 16 vCPUs (Intel Xeon).", "Our DFT code, r²SCAN single point (21 atoms, 45 k-points): 14 s on 4 vCPUs (AMD EPYC).", "Our DFT code, HSE06 single point with band energies (21 atoms, 18 k-points, bands at 2 k-points): 75 s on 16 vCPUs (AMD EPYC).", "Our DFT code, r²SCAN single point with band energies (21 atoms, 80 k-points, bands at 4 k-points): 8 s on 16 vCPUs (AMD EPYC).", "Our DFT code, r²SCAN DFPT Γ-point phonons, permittivity and Born charges with their ground state (21 atoms, 45 k-points, further k-points of its own for the field's response): 46 s on 16 vCPUs (AMD EPYC).", "pydefect, finite-size charge corrections, 26 runs: 2 to 4 s each on 4 vCPUs (AMD EPYC), summing to 72 s.", "Its runs, timed or not, include those on the perfect crystal, and the semilocal search for the defect's structures."]}}